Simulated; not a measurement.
{"formula": "Cs3NaV2Br9", "space_group": "C2/m", "property": "effective masses", "method": {"name": "r²SCAN+U+rVV10 without spin–orbit coupling or phonons, as the bare bands' conductivity masses, averaged over each edge's carriers at 300 K", "program": "The DFT code and BoltzTraP2 26.3.1", "known_error": "Our tests don't cover masses that fail their checks, or that are from a gap under 0.1 eV."}, "notes": ["Values are capped at 50 mₑ. A heavier mass is only rough, and the interpolation's noise can make it far too light.", "These masses can depend strongly on the U, and with the same U two codes differed by a quarter in one of our tests. Real carriers in such a crystal may hop as small polarons, which are left out.", "The remaining notes are on the crystal's structure and ground state.", "In our tests on five chlorides and bromides, the gap in r²SCAN with a U was up to 1.5 eV too narrow.", "r²SCAN+U+rVV10 can choose the wrong magnetic order, or give one to a crystal that really has none.", "With a U, an order of the d orbitals can distort a crystal far more than it really does."], "caution": "Some of these results are doubtful; see the notes after them.", "values": {"electron_mass_mₑ": null, "hole_mass_mₑ": null}, "structure": {"cell": {"a": 13.07, "b": 7.619, "c": 9.347, "beta": 90.5}, "sites": [["Cs", "2a", 0, 0, 0], ["Cs", "4i", 0.3328, 0, 0.3395], ["Na", "2c", 0, 0, 0.5], ["V", "4i", 0.335, 0, 0.8352], ["Br", "2b", 0, 0.5, 0], ["Br", "4e", 0.25, 0.25, 0], ["Br", "4i", 0.1742, 0, 0.6828], ["Br", "8j", 0.0866, 0.2606, 0.3193]], "relaxed_in": "r²SCAN+U+rVV10 (U = 1 eV on V)", "starting_structure": "a calculated one from the Alexandria database"}, "ground_state": {"method": "r²SCAN+U+rVV10", "program": "dft", "energy_above_hull_meV_per_atom": 41, "magnetic_order": "antiferromagnetic"}, "notes_on_the_results": {"notes": ["Carrier masses, by BoltzTraP2 on the DFT code's bands in r²SCAN+U+rVV10 without spin–orbit coupling, whose gap is 0.10 eV. They are averaged over the carriers in all of a band edge's valleys at 300 K, with one relaxation time. The figures in these notes are only a guide, and aren't given as values.", "Electrons: 5.03 mₑ at 18° from [101], 50 along b and 160 along [10−1], with a harmonic mean of 13.3. Their density-of-states mass, with all bands and valleys, is 8.60 mₑ. At the edge's own wavevector, the next band of its spin lies 1.83 eV higher. Among the states within 0.1 eV of the edge, that vertical distance falls to about 1.82 eV.", "Holes: 3.29 mₑ at 14° from [101], 24.5 along b and 29.6 at 5° from [10−1], with a harmonic mean of 7.93. Their density-of-states mass, with all bands and valleys, is 5.69 mₑ. At the edge's own wavevector, the next band of its spin lies 0.57 eV lower. Among the states within 0.1 eV of the edge, that vertical distance falls to about 0.41 eV.", "The magnetic cell is twice as large as the crystal's primitive cell. That folds the bands, so the next band can be the same one, brought from another wavevector.", "With a gap under 0.1 eV the masses are unsure, since a slight error in the levels could close it, or change a light mass greatly.", "The remaining notes are on the crystal's structure and ground state.", "The crystal's relaxation began in space group P-3m1 with 15 atoms in the primitive cell, and didn't keep that symmetry."]}, "run_times": {"this_property": ["r²SCAN+U+rVV10 single point with band energies, 5 runs (30 atoms, 144 k-points, spin-polarised): from 34 s (bands at 18 k-points) to 7.7 min (bands at 320 k-points) on 16 vCPUs, summing to 22 min.", "BoltzTraP2, band interpolation and Boltzmann transport (30 atoms, 4 bands, 159 irreducible k-points): 2 s on 4 vCPUs (Intel Xeon).", "Together these used 5.8 vCPU-hours."]}}